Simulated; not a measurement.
{"formula": "La2TaN3", "space_group": "C2/c", "property": "electric field gradients and quadrupole couplings", "method": {"name": "r²SCAN", "program": "dft", "known_error": "In our tests on 74 crystals, 83 quadrupole couplings of various elements lay typically 10% from the measured ones, and within 25% four times in five, though small ones can be far off."}, "notes": ["The gradients are for atoms at rest. Vzz is the tensor's principal value of largest size. A coupling is the size of eQVzz/h, for the isotope's tabulated quadrupole moment Q (Stone, IAEA, INDC(NDS)-0833, 2021). A site's number counts its element's sites in the structure's order.", "Spin–orbit coupling is left out, which can move the gradients at and beside Ta. In our tests it moved some heavy elements' by next to nothing, and Bi's in Bi₂Se₃ by over half."], "caution": "Some of these results are doubtful; see the notes after them.", "structure": {"cell": {"a": 5.611, "b": 11.306, "c": 12.598, "beta": 94.22}, "sites": [["La", "8f", 0.2161, 0.1986, 0.3588], ["La", "8f", 0.2291, 0.1135, 0.923], ["Ta", "8f", 0.205, 0.4969, 0.828], ["N", "4e", 0, 0.0041, 0.25], ["N", "4e", 0, 0.3621, 0.25], ["N", "8f", 0.2029, 0.3317, 0.8836], ["N", "8f", 0.2354, 0.0983, 0.5447]], "relaxed_in": "r²SCAN", "starting_structure": "a calculated one from the Alexandria database"}, "values": {"sites": {"La1": {"Vzz_1e21_V_per_m2": -11.9, "asymmetry": 0.88, "isotope": "139La", "quadrupole_coupling_size_MHz": 59.5, "highest_NQR_line_MHz": 11.7}, "La2": {"Vzz_1e21_V_per_m2": 9.47, "asymmetry": 0.93, "isotope": "139La", "quadrupole_coupling_size_MHz": 47.1, "highest_NQR_line_MHz": 9.16}, "Ta": {"Vzz_1e21_V_per_m2": -21.6, "asymmetry": 0.57, "isotope": "181Ta", "quadrupole_coupling_size_MHz": 1653, "highest_NQR_line_MHz": 342}, "N1": {"Vzz_1e21_V_per_m2": -2.26, "asymmetry": 0.35, "Vzz_axis": "towards a neighbouring Ta", "isotope": "14N", "quadrupole_coupling_size_MHz": 1.12, "highest_NQR_line_MHz": 0.937}, "N2": {"Vzz_1e21_V_per_m2": -1.74, "asymmetry": 0.9, "Vzz_axis": "at 48° to its shortest bond (to Ta)", "isotope": "14N", "quadrupole_coupling_size_MHz": 0.86, "highest_NQR_line_MHz": 0.838}, "N3": {"Vzz_1e21_V_per_m2": -3.03, "asymmetry": 0.45, "Vzz_axis": "towards a neighbouring Ta", "isotope": "14N", "quadrupole_coupling_size_MHz": 1.5, "highest_NQR_line_MHz": 1.29}, "N4": {"Vzz_1e21_V_per_m2": -2.36, "asymmetry": 0.88, "Vzz_axis": "towards a neighbouring Ta", "isotope": "14N", "quadrupole_coupling_size_MHz": 1.17, "highest_NQR_line_MHz": 1.13}}}, "ground_state": {"method": "r²SCAN", "program": "dft", "energy_above_hull_meV_per_atom": 9, "magnetic_order": "none"}, "notes_on_the_results": {"notes": ["By Löwdin's projections, N1's p orbital along the axis of Vzz holds 1.40 electrons, and the two across it 1.38 each on average; N3's p orbital along the axis of Vzz holds 1.43 electrons, and the two across it 1.36 each on average; N4's p orbital along the axis of Vzz holds 1.41 electrons, and the two across it 1.36 each on average. These counts move charge from anions to cations, so they compare only between sites with like neighbours, and to about 0.03 electron. In our tests an imbalance of under 0.2 electron followed the gradient poorly.", "At La1, La2 and Ta, a coarser mesh of k-points may change the gradient by up to a quarter, or by 0.04 × 10²¹ V/m² where it is small.", "Where the asymmetry is near 1, Vzz's sign and axis say little."]}, "run_times": {"this_property": ["r²SCAN single point with electric field gradients, 2 runs (24 atoms): 21 s (240 k-points) and 46 s (480 k-points) on 16 vCPUs (AMD EPYC).", "r²SCAN single point (24 atoms, 240 k-points): 47 s on 16 vCPUs (AMD EPYC).", "Together these used 30 vCPU-minutes."]}}